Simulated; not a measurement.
{"formula": "Ba2LaNbO6", "space_group": "C2/m", "property": "point defect", "of": {"defect": "K on Ba's site"}, "method": {"name": "r²SCAN supercell at one k-point, searched from several starting structures in PBEsol, corrected for its size, and set against HSE06's band edges", "program": "VASP 6.6.1, with our DFT code for the band edges and the permittivity, and pydefect 0.10.1 for the correction", "known_error": "Twenty-four acceptors' levels were 0.26 eV from measured ones on average, and mostly too deep; formation energies were 0.5 eV off for Schottky and Frenkel pairs, nearly all in halides, and a like calculation of neutral oxygen vacancies was 0.8 eV off."}, "notes": ["Charges from +1 to −1 were calculated, in a supercell of 60 atoms whose images lie 10.5 Å apart. There, at one mean-value k-point, away from Γ, VASP relaxed ten defect structures with PBEsol, and then, with r²SCAN, the best at each charge that the defect held. A relaxation stops, often at its first step in the second functional, once it is predicted to gain under 4 meV more in the first or 8 meV in the second, and that gain is counted. One that runs out of steps may have up to 50 meV left. The size correction (after Kumagai and Oba) uses a static permittivity of 35 to 61 by axis.", "This K has no valence electron left to give once the defect's charge is −1, so at +1 the further holes are on the host's atoms. Only the nearest neighbours are listed, so longer bonds may be left out. In such a compound of Nb, HSE06's gap may be too wide as well as too narrow, and the levels' depths err with it. The edges' error also passes into the formation energies of charged states, and of those with a shallow or localised carrier.", "The remaining notes are on the crystal's structure and ground state.", "In a wide-gap oxide of Ti, V, Nb, Ta, Mo or W, the gap in r²SCAN is typically 0 to 15% below the measured edge of absorption, by our tests."], "caution": "Some of these results are doubtful; see the notes after them.", "values": {"host_band_gap_eV": 4.58, "stable_charges": [1, -1], "further_charges_may_be_stable": true, "transition_levels": [{"charges": "+1/-1", "above_valence_band_eV": 0.96, "below_conduction_band_eV": 3.62}], "formation_energy_with_fermi_level_at_valence_band_top_eV": {"+1": 0.29, "-1": 2.2}, "formation_energy_with_fermi_level_in_mid_gap_eV": -0.09, "growth_for_these_energies": {"favours_the_defect": "most", "chemical_potentials_from_elements_at_0_K_eV": {"K": -1.76, "Ba": -4.67}, "in_equilibrium_with": ["O₂ gas at 1000 K and 1 bar", "solid K₃NbO₄ (structure by analogy)", "solid KLa₂NbO₆ from the Materials Project"]}}, "structure": {"cell": {"a": 10.529, "b": 6.092, "c": 6.171, "beta": 125.13}, "sites": [["Ba", "4i", 0.2478, 0, 0.7407], ["La", "2a", 0, 0, 0], ["Nb", "2d", 0, 0.5, 0.5], ["O", "4i", 0.2738, 0, 0.2012], ["O", "8j", 0.0402, 0.2687, 0.3152]], "relaxed_in": "r²SCAN", "starting_structure": "a measured one from the Crystallography Open Database"}, "ground_state": {"method": "r²SCAN", "program": "our DFT code", "energy_above_hull_meV_per_atom": 0, "magnetic_order": "none"}, "notes_on_the_results": {"notes": ["Aligned by the mean electrostatic potential, HSE06's valence-band top lies 0.72 eV below r²SCAN's, and its conduction-band bottom 0.29 eV above r²SCAN's, whose gap is 3.58 eV with the supercell's settings. Unless it is said below, a deep level stays put while those edges move, so its depth changes by that edge's shift.", "The level (+1/−1) takes more than one electron at once, but there the charge 0 lies 0.06 eV higher with its hole self-trapped (and its self-interaction taken out), so near that a negative U isn't shown.", "At a charge of −1, it has 9 O at 2.78 to 3.32 Å, where Ba had 9 O at 2.69 to 3.28 Å. At a charge of +1, it has 10 O at 2.65 to 3.42 Å, where Ba had 9 O at 2.69 to 3.28 Å (of which 1 O is now 3.39 Å away), and lies 0.3 Å off the site, and one O atom has moved 1.0 Å towards the defect's site, and two O have formed a bond of 1.50 Å.", "The following capture's numbers are only for information, and aren't settled, since one of its two states is never stable. At a charge of 0 the defect can capture an electron from the conduction-band bottom, which frees 3.69 eV. The atoms then move, by 4.3 amu^½ Å in mass-weighted distance, and give 1.42 eV to phonons, so the emission peaks at 2.27 eV. Of that relaxation, 0.32 eV is the correction for the cell's size, mostly for the ions' polarisation beyond it. The motion and its forces are only those within the cell. By the forces that set off that motion, the phonons' mean energy is 53 meV, and so the Huang–Rhys factor is 27. That makes the band 0.64 eV wide at half its height in the cold, and 0.73 eV at 300 K. The two states' parabolas cross 0.91 eV up, which is the classical barrier to capture without light. Any error in HSE06's gap passes into these energies. This capture is at the level (0/−1), 0.89 eV above the valence-band top and 3.69 eV below the conduction-band bottom. That isn't among the levels above, since the state at a charge of 0 misses being stable by 0.06 eV where it comes nearest. In that state the hole traps itself. It is shared by two O, which close from 2.82 to 2.30 Å and hold 44% and 39% of its orbital.", "With the Fermi level at the valence-band top, the formation energy is 1.31 eV at a charge of 0. By these runs that charge is never stable.", "O₂ is taken as no richer than at 1000 K and 1 bar, and all else is at 0 K. With the Fermi level less than 2.38 eV below the conduction-band bottom its energy is below zero, so it would form until it had pushed the Fermi level back."]}, "run_times": {"this_property": ["Our DFT code, r²SCAN single point (10 atoms, 60 k-points): 10 s on 4 vCPUs (Intel Xeon).", "Our DFT code, HSE06 single point with band energies (10 atoms, 3×3×3 k-mesh, bands at 6 k-points): 24 s on 16 vCPUs (AMD EPYC).", "Our DFT code, r²SCAN single point with band energies (10 atoms, 5×5×5 k-mesh, bands at 4 k-points): 19 s on 4 vCPUs (Intel Xeon).", "Our DFT code, r²SCAN DFPT Γ-point phonons, permittivity and Born charges with their ground state (10 atoms, 60 k-points, further k-points of its own for the field's response): 18 s on 16 vCPUs (AMD EPYC).", "pydefect, finite-size charge corrections, 22 runs: 2 to 3 s each on 4 vCPUs, summing to 48 s.", "Its runs, timed or not, include those on the perfect crystal, and any on an element, but not those behind its hull of competing phases."]}}